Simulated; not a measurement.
{"formula": "MgZrInAl", "space_group": "Pmmm", "property": "electric field gradients and quadrupole couplings", "method": {"name": "r²SCAN", "program": "dft", "known_error": "In our tests on 74 crystals, 83 quadrupole couplings of various elements lay typically 10% from the measured ones, and within 25% four times in five, though small ones can be far off."}, "notes": ["The gradients are for atoms at rest. Vzz is the tensor's principal value of largest size. A coupling is the size of eQVzz/h, for the isotope's tabulated quadrupole moment Q (Stone, IAEA, INDC(NDS)-0833, 2021).", "Spin–orbit coupling is left out, which can move the gradients at and beside In. In our tests it moved some heavy elements' by next to nothing, and Bi's in Bi₂Se₃ by over half."], "caution": "Some of these results are doubtful; see the notes after them.", "values": {"sites": {"Mg": {"Vzz_1e21_V_per_m2": 1.46, "asymmetry": 0.21, "isotope": "25Mg", "quadrupole_coupling_size_MHz": 7.0, "highest_NQR_line_MHz": 2.08}, "Zr": {"Vzz_1e21_V_per_m2": 1.08, "asymmetry": 0.97, "isotope": "91Zr", "quadrupole_coupling_size_MHz": 4.62, "highest_NQR_line_MHz": 1.23}, "In": {"Vzz_1e21_V_per_m2": 12.3, "asymmetry": 0.7, "isotope": "115In", "quadrupole_coupling_size_MHz": 229, "highest_NQR_line_MHz": 36.5}, "Al": {"Vzz_1e21_V_per_m2": 2.68, "asymmetry": 0.72, "Vzz_axis": "along c", "isotope": "27Al", "quadrupole_coupling_size_MHz": 9.51, "highest_NQR_line_MHz": 2.63}}}, "structure": {"cell": {"a": 4.223, "b": 4.272, "c": 4.398}, "sites": [["Mg", "1a", 0, 0, 0], ["Zr", "1g", 0, 0.5, 0.5], ["In", "1f", 0.5, 0.5, 0], ["Al", "1d", 0.5, 0, 0.5]], "relaxed_in": "r²SCAN", "starting_structure": "a calculated one from the Alexandria database"}, "ground_state": {"method": "r²SCAN", "program": "dft", "energy_above_hull_meV_per_atom": 48, "magnetic_order": "none"}, "notes_on_the_results": {"notes": ["By Löwdin's projections, Al's p orbital along the axis of Vzz holds 0.73 electrons, and the two across it 0.89 each on average. These counts move charge from anions to cations, so they compare only between sites with like neighbours, and to about 0.03 electron. In our tests an imbalance of under 0.2 electron followed the gradient poorly.", "At Mg, Zr and In, a coarser mesh of k-points may change the gradient by up to a quarter, or by 0.04 × 10²¹ V/m² where it is small.", "Where the asymmetry is near 1, Vzz's sign and axis say little."]}, "run_times": {"this_property": ["r²SCAN single point with electric field gradients, 2 runs (4 atoms): 10 s (5,040 k-points) and 20 s (12,312 k-points) on 16 vCPUs (AMD EPYC).", "r²SCAN single point (4 atoms, 2,662 k-points): 26 s on 4 vCPUs (AMD EPYC).", "Together these used 9.7 vCPU-minutes."]}}